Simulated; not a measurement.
{"formula": "La3Sb5O12", "space_group": "I-43m", "property": "elastic stiffness", "method": {"name": "r²SCAN, from the stresses under strains of about 1% with the atoms relaxed, at 0 K", "program": "dft", "known_error": "In our tests of r²SCAN on semiconductors and insulators without moments, the bulk modulus was typically 6% from the measured one (167 crystals), and the shear modulus 4%, mostly too high (57)."}, "notes": ["The constants are the independent ones, in Voigt's notation.", "The first three moduli are a polycrystal's, as Hill's means of Reuss's and Voigt's bounds, and they give the sound speeds and the Debye temperature. The hydrostatic bulk modulus is a single crystal's, in the limit of zero pressure. The minimum conductivity is Cahill's estimate of what vibrations alone would carry in the same solid fully disordered, at high temperature, and isn't the crystal's.", "An elastically stable crystal can still have unstable vibrations.", "The values leave out spin–orbit coupling.", "The remaining notes are on the crystal's structure and ground state.", "The gap in r²SCAN is typically 20 to 30% too narrow, by our tests."], "structure": {"cell": {"a": 11.192}, "sites": [["La", "12d", 0.25, 0.5, 0], ["Sb", "8c", 0.2495, 0.2495, 0.2495], ["Sb", "12e", 0.2798, 0, 0], ["O", "24g", 0.0965, 0.0965, 0.3894], ["O", "24g", 0.1372, 0.1372, 0.6693]], "relaxed_in": "r²SCAN", "starting_structure": "a calculated one from the Materials Project"}, "values": {"bulk_modulus_GPa": 57.8, "shear_modulus_GPa": 38.3, "young_modulus_GPa": 94.1, "poisson_ratio": 0.23, "elastically_stable": true, "elastic_constants_GPa": {"C11": 113, "C12": 30.2, "C44": 36.3}, "density_g_per_cm3": 5.77, "hydrostatic_bulk_modulus_GPa": 57.8, "bulk_modulus_bounds_GPa": [57.8, 57.8], "shear_modulus_bounds_GPa": [38.2, 38.4], "universal_anisotropy_index": 0.02, "bulk_over_shear_modulus": 1.51, "young_moduli_along_x_y_z_GPa": [100, 100, 100], "linear_compressibilities_along_x_y_z_per_TPa": [5.76, 5.76, 5.76], "longitudinal_sound_speed_km_per_s": 4.34, "transverse_sound_speed_km_per_s": 2.58, "mean_sound_speed_km_per_s": 2.85, "debye_temperature_K": 327, "minimum_lattice_thermal_conductivity_W_per_m_K": 0.78}, "ground_state": {"method": "r²SCAN", "program": "dft", "energy_above_hull_meV_per_atom": 0, "magnetic_order": "none"}, "run_times": {"this_property": ["r²SCAN relaxation in a fixed cell for the elastic constants (40 atoms, 3×3×3 k-mesh, 6 steps): 5 s on one H100 GPU.", "r²SCAN relaxation in a fixed cell for the elastic constants, 2 runs (40 atoms, 3×3×3 k-mesh): 44 s (4 steps) and 4.4 min (6 steps) on 4 vCPUs.", "Together these used 20 vCPU-minutes and 5 s of an H100."]}}